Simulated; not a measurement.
{"formula": "Fr2AuSbCl6", "space_group": "Fm-3m", "property": "Mössbauer parameters", "of": {"nucleus": "197Au"}, "method": {"name": "r²SCAN+rVV10", "program": "dft", "known_error": "In our tests on ten salts, and no alloy, its splittings missed the measured ones by 0.4 mm/s on average, and by as much where they were small."}, "notes": ["The parameters are for atoms at rest. They are calculated with harder PAW data than usual. Velocities are for the γ ray of 77.3 keV.", "The line was fitted to shifts from −1.47 to +2.45 mm/s, so one outside that range may be further off.", "The values leave out spin–orbit coupling.", "The remaining notes are on the crystal's structure and ground state.", "Nearly all the compounds of Fr from which the hull is built are copies of like elements' compounds, so a missing competing phase is likelier than usual."], "caution": "The crystal's structure or ground state is in some doubt; see the notes after the results.", "values": {"sites": {"Au": {"isomer_shift_mm_per_s": null, "quadrupole_splitting_mm_per_s": 0}}}, "structure": {"cell": {"a": 10.647}, "sites": [["Fr", "8c", 0.25, 0.25, 0.25], ["Au", "4a", 0, 0, 0], ["Sb", "4b", 0.5, 0.5, 0.5], ["Cl", "24e", 0.251, 0, 0]], "relaxed_in": "r²SCAN+rVV10", "starting_structure": "a guess, made by putting other elements into a known structure and scaling its cell"}, "ground_state": {"method": "r²SCAN+rVV10", "program": "dft", "energy_above_hull_meV_per_atom": 86, "magnetic_order": "none"}, "notes_on_the_results": {"notes": ["At Au the isomer shift comes out as −6.33 mm/s.", "By Löwdin's projections, Au's d orbitals hold 9.81 electrons. These counts move charge from anions to cations, so they compare only between sites with like neighbours, and to about 0.03 electron.", "The isomer shift is against a source in Pt, from the density at the nucleus by a straight line that is fitted to the measured shifts of 12 sites. It misses those by nearly a fifth of their range, so the shift isn't given as a value.", "The remaining notes are on the crystal's structure and ground state.", "In r²SCAN+rVV10, a gap as narrow as this crystal's is often half the real one, or less."]}, "run_times": {"this_property": ["r²SCAN+rVV10 single point with electric field gradients (10 atoms, 5×5×5 k-mesh, 800 eV cutoff): 40 s on 4 vCPUs (Intel Xeon).", "r²SCAN+rVV10 single point (10 atoms, 5×5×5 k-mesh): 29 s on 4 vCPUs (Intel Xeon).", "Together these used 4.6 vCPU-minutes."]}}